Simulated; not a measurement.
{"formula": "In4(P2S6)3", "space_group": "P2_1/c", "property": "relaxed structure and ground state", "method": {"name": "r²SCAN+D4", "program": "dft", "in_general": "The crystal is relaxed with density functional theory in a plane-wave PAW code, using r²SCAN+D4, with spin. That is r²SCAN, a meta-GGA functional, with the D4 correction for dispersion forces. DFT starts from a learned potential's guess (PET-MAD or PET-OMat) where that lies near the starting structure, and from the starting structure too where the guess goes far. A few collinear magnetic orders are tried wherever a moment survives, and the relaxation keeps the starting symmetry unless such an order lowers it. All this is at 0 K, for perfectly ordered crystals, without zero-point energy, spin–orbit coupling or a Hubbard U. D4 adds an attraction between pairs of atoms, whose strength goes by their elements, their numbers of neighbours and their estimated charges, and a term for triples. For many elements the pairs' strength can change abruptly with the number of neighbours, which put steps of up to 40 meV per atom in the energies of their measured crystals as we scaled the cells. Such steps turned up with Be, Na, Mg, K, Ca, Cr, Mn, Fe, Co, Ni, Rb, Sr, Tc, Ru, Pd, In, Sn, Cs, Ba, Eu, Re, Os, Tl and Pb, though seldom with some of them. Smaller ones, of up to about 7 meV per atom, also turned up with some of the other elements, most often Mo and W."}, "notes": ["The dispersion term of r²SCAN+D4 can change abruptly with an atom's number of neighbours. As we scaled measured crystals' cells, this put steps of up to 8 meV per atom in the energies of some with In. We didn't check this crystal or its elements' references for such a step. One could make its cell and energy wrong.", "Its formula, as written here, counts as 2 formula units."], "structure": {"cell": {"a": 6.888, "b": 10.544, "c": 18.267, "beta": 107.28}, "sites": [["In", "4e", 0.0005, 0.1497, 0.3242], ["In", "4e", 0.002, 0.179, 0.0107], ["P", "4e", 0.1681, 0.0084, 0.8532], ["P", "4e", 0.17, 0.5129, 0.6859], ["P", "4e", 0.1694, 0.0035, 0.5158], ["S", "4e", 0.2446, 0.5055, 0.584], ["S", "4e", 0.2456, 0.5104, 0.9184], ["S", "4e", 0.2449, 0.1737, 0.9155], ["S", "4e", 0.2528, 0.0176, 0.7573], ["S", "4e", 0.2501, 0.6577, 0.0815], ["S", "4e", 0.2573, 0.6519, 0.4137], ["S", "4e", 0.2568, 0.6734, 0.7453], ["S", "4e", 0.2589, 0.1481, 0.2449], ["S", "4e", 0.2592, 0.1553, 0.5847]], "relaxed_in": "r²SCAN+D4", "starting_structure": "a measured one from the Crystallography Open Database", "before_relaxation": {"space_group": "P2_1/c", "cell": {"a": 6.842, "b": 10.528, "c": 18.266, "beta": 107.67}, "sites": [["In", "4e", 0.0017, 0.1505, 0.3237], ["In", "4e", 0.0024, 0.1801, 0.012], ["P", "4e", 0.1702, 0.008, 0.8538], ["P", "4e", 0.1697, 0.5129, 0.6851], ["P", "4e", 0.1706, 0.0023, 0.5161], ["S", "4e", 0.2454, 0.5045, 0.5837], ["S", "4e", 0.2462, 0.5104, 0.918], ["S", "4e", 0.2476, 0.1735, 0.9162], ["S", "4e", 0.2523, 0.0173, 0.7567], ["S", "4e", 0.2518, 0.6574, 0.0814], ["S", "4e", 0.259, 0.6532, 0.4138], ["S", "4e", 0.2588, 0.674, 0.7457], ["S", "4e", 0.261, 0.149, 0.2445], ["S", "4e", 0.2622, 0.155, 0.5847]]}}, "values": {"volume_Å3_per_atom": 22.62, "density_g_per_cm3": 3.2, "formation_energy_eV_per_atom": -0.497, "band_gap_eV": 1.95, "least_direct_gap_eV": 2.01, "magnetic_order": "none"}, "measured": ["Measured at an unlisted temperature: a = 6.842 Å, b = 10.528 Å, c = 18.266 Å and β = 107.67° (Diehl and Carpentier, Acta Crystallographica B 34, 1097, 1978; COD 2106499). The relaxed volume is 1.1% larger. In the measured cell, the relaxed fractional coordinates put every atom within 0.03 Å of its measured place."], "notes_on_the_results": {"notes": ["Relaxed In₄(P₂S₆)₃ (its formula unit is taken as In₂P₃S₉): space group P2_1/c, 56 atoms in the primitive cell, 22.62 Å³ per atom, 3.20 g/cm³", "Neighbours: In1 and In2 have 6 S at 2.57 to 2.78 Å [InS₆ octahedron, angles 80 to 106°]. P1, P2 and P3 have 3 S at 2.00 to 2.07 Å and 1 P at 2.22 to 2.23 Å. S1, S3 and S5 have 1 P at 2.06 to 2.07 Å and 2 In at 2.65 to 2.78 Å. S2, S4, S6, S7, S8 and S9 have 1 P at 2.00 to 2.02 Å and 1 In at 2.57 to 2.63 Å (P–S–In 98 to 107°). The shortest In–In distance is 3.79 Å.", "The strongest bonds, judged by their lengths, form layers, and the shortest contact between those is S–S at 3.75 Å.", "Formation energy: −0.497 eV per atom, from fcc In (space group Fm-3m, not its usual form), black P (space group Cmce; measured enthalpies usually start from red P or else from white P, which lies higher) and orthorhombic S₈ (space group Fddd).", "Magnetism: no moments survive from a start with parallel spins.", "Band gap (r²SCAN+D4): 1.95 eV, indirect, from the zone-boundary point k = (0.5, 0, 0) to Γ. The least direct gap is 2.01 eV, at Γ. Here k is in the reciprocal axes of the conventional cell."]}, "run_times": {"this_calculation": ["The learned potential PET-MAD, first guess at the structure, which DFT may not use (56 atoms): 12 s on 4 vCPUs (Intel Xeon).", "r²SCAN+D4 single point (56 atoms, 12 k-points, spin-polarised): 22 s on 16 vCPUs (AMD EPYC).", "r²SCAN+D4 relaxation, 2 runs (56 atoms): 33 s (36 k-points, 2 steps) and 46 s (12 k-points, 8 steps) on 16 vCPUs.", "r²SCAN+D4 single point with band energies, 2 runs (56 atoms, 12 k-points): 19 s (bands at 21 k-points) and 26 s (bands at 28 k-points) on 16 vCPUs (AMD EPYC).", "Together these used 40 vCPU-minutes."]}}